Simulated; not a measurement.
{"formula": "Sr3CaZn8", "space_group": "R3m", "property": "optical response and colour of a metal", "method": {"name": "r²SCAN", "program": "dft", "known_error": "In our tests on 21 metals, its reflectance near 633 nm missed the measured one by 4 percentage points in the median, but by 19 to 28 in copper, TiN and AuAl₂, and in an earlier test by 38 in VN."}, "notes": ["The spectrum is that of independent particles, without local fields or spin–orbit coupling. The free electrons' damping isn't calculated, but taken as 0.1 eV. The transitions between bands are smeared by 0.1 eV, and their lifetimes, which would smooth peaks and dips, are left out.", "A reflectance is a flat surface's at normal incidence, and the colour is that of its mirror reflection in daylight. They and ε are means over polarisations. The film is free-standing and has that mean ε, and the sunlight is AM1.5G. The sphere is far smaller than the wavelength, and a value for a range is a mean over photon energy. The dip is the lowest clear local minimum from 390 to 750 nm, and its place is only rough.", "The lowest plasmon is taken as the first energy at which ε₁ rises through zero with an ε₂ under 2, or under 5 if that zero is sharp. The strongest peak of energy loss can lie far higher. Over 8 eV ε₁ often grazes zero, so the plasmon can be many eV wide, and another zero could have counted. Its energy hasn't been tested against measurement."], "values": {"unscreened_plasma_energy_of_free_electrons_eV": 4.98, "least_unscreened_plasma_energy_over_polarisations_eV": 4.88, "polarisation_of_plasmon_and_onset": "none, as they are those of the mean ε", "lowest_plasmon_eV": 10.77, "interband_onset_eV": null, "reflectance_percent": {"450 nm": 66, "550 nm": 66, "633 nm": 81, "650 nm": 81}, "permittivity_at_633_nm": {"ε1": -15, "ε2": 7.4}, "dip_in_reflectance": {"wavelength_nm": 530, "reflectance_percent": 65}, "interband_ε2": {"0.5 eV": 67, "0.75 eV": 46, "1 eV": 40, "1.25 eV": 42, "1.5 eV": 20, "2 eV": 6.6, "3 eV": 5.1, "5 eV": 5.6}, "plasmonic_quality_−ε1/ε2_at_633_nm": 2.0, "colour_CIELAB": {"L*": 87, "a*": 6, "b*": 3, "C*": 7}, "sunlight_absorbed_by_an_opaque_piece_percent": 25, "daylight_through_a_10_nm_film_percent": 40, "width_of_hyperbolic_range_eV": 0.0, "absorption_of_a_small_sphere_in_water_um2_per_um3": {"400 to 700 nm": 29, "700 to 1350 nm": 2.7}, "mean_interband_ε2_from_800_to_2500_nm": 41}, "structure": {"cell": {"a": 5.682, "c": 27.869}, "sites": [["Sr", "3a", 0, 0, 0], ["Sr", "3a", 0, 0, 0.1253], ["Sr", "3a", 0, 0, 0.5011], ["Ca", "3a", 0, 0, 0.6257], ["Zn", "3a", 0, 0, 0.3114], ["Zn", "3a", 0, 0, 0.8145], ["Zn", "9b", 0.1659, 0.8341, 0.8976], ["Zn", "9b", 0.1686, 0.8314, 0.3949]], "relaxed_in": "r²SCAN", "starting_structure": "a calculated one from the Alexandria database"}, "ground_state": {"method": "r²SCAN", "program": "dft", "energy_above_hull_meV_per_atom": 78, "magnetic_order": "none"}, "notes_on_the_results": {"notes": ["The free electrons' plasma energy is 4.98 eV (5.0 across c and 4.9 along c). With the transitions between bands, the lowest plasmon lies at 10.77 eV, where the mean ε₁ rises through zero and ε₂, with the free electrons' part, is 0.61.", "Up to 8 eV, the mean ε₂ of the transitions between bands has a local peak of 6.2 at 4.1 eV. It is already over 1 at 0.3 eV, the lowest energy that is looked at, so no onset is given. A clear window, in which it stays under 1 just above the plasmon, is looked for only where the plasmon lies under 5 eV.", "Between 0.5 and 5 eV, a small sphere of it in water absorbs with its most prominent peak at 3.47 eV, where its cross-section for each volume is 77 μm² per μm³ and ε is −2.5 + 4.6i. By 5 eV that cross-section has risen further, to 96. The sphere's plasmon needs ε₁ near −3.5 and a small ε₂."]}, "run_times": {"this_property": ["r²SCAN single point with independent-particle optics (12 atoms, 256 k-points, 167 bands, k·p interpolation between the k-points): 2.1 min on 4 vCPUs (Intel Xeon)."]}}